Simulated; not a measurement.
{"film": "amorphous In–Ga–Zn oxide (In:Ga:Zn = 2:2:1)", "defect": "one F in place of an O", "series": "F atoms in place of O in amorphous In–Ga–Zn oxide (In:Ga:Zn = 2:2:1), from site to site", "method": "Plane-wave PAW DFT in our DFT code, at the one k-point (¼, ¼, ¼) and at the film's own fixed lattice. r²SCAN found the structures, with the middle of a smooth cutoff at 330 eV in the searches and then at 540 eV. HSE06, DD-PBE0 and HISS are single points at those structures, at 510 eV. DD-PBE0 has 1/ε∞ = 0.278 of exact exchange, by the film's calculated ε∞, and HISS is a double range-separated hybrid. An even number of electrons was relaxed without spin, and then tested for a lower magnetic state in r²SCAN, but not in the hybrids. \"HSE06, relaxed\" is no single point, but has each structure converged again in HSE06. At each charge DFT relaxed starting structures about the site. Where a first round of those gave a form of the wanted sort, with an even number of electrons, a learned potential proposed more. The lowest form of that sort was taken, which needn't be the lowest in the cell. Where hops were searched, it then settled, step by step, into any lower minimum that it reaches with its charge kept, either over less than 0.2 eV or, if that minimum is no hop away, by a way no higher than its lowest hop. The film wasn't annealed about it. At +1 it's the ion F⁻ at the chosen O's site, or within 2.5 Å of it. At −1, r²SCAN searched for a form that traps two further electrons on metals, of which one lies within 4.2 Å of that site or of the ion. Where there is none, or the level (+1/−1) lies over the conduction edge, it's a shallow donor as far as this search shows, and any such trap is at most metastable. Its starts had the ion at or beside its site, so that form and level are for an ion that has had no time to diffuse away. Parting into a neutral vacancy and a distant ion is often lower, and is estimated apart, where both were calculated. That adds the vacancy's formation energy to that of the added ion that is its cell's lowest in r²SCAN, with no interaction or barrier. Charge 0 wasn't searched, since all three traps of one electron that we tested gave it to the band in a larger cell. A formation energy has the Fermi level at the same method's conduction edge, counts F from ½F₂ and O from ½O₂ at rest, and has Kumagai and Oba's correction for a charge's images. A level (q/q′) is the Fermi level at which those charges' lowest forms tie. Unless they say otherwise, levels are counted from the same method's conduction edge in the perfect cell, with its atoms at rest, so a positive one is in the band. The valence edge is that cell's highest filled level, and a level under it means that the holes would rather be in the band. Two charges' forms may lie at different places, and what is calculated from both then includes the energy of that move. The edges are from a 2×2×2 mesh through Γ. Electrons that spread over more than a quarter of the atoms are the band's, and give no value. Atoms' charges and spins, lengths and harmonic wavenumbers are r²SCAN's, the last with all but the defect's own atoms held. A free energy adds the ideal gases, those atoms' modes and an O₂'s spin states, less the chosen O's three modes for each O of the film that those atoms include or replace, and no other change in the film's vibrations or edges. To see whether the glass itself had relaxed, each of r²SCAN's forms was undone and relaxed, which can miss a gain. A form one hop away wasn't, and may include one. It's the end of a hop that was recorded, and others may end lower. In, Ga and Zn count as bonded to O, F or N within 2.65, 2.35 and 2.5 Å, and to Cl within 0.35 more. Two anions are bonded within 2.1 Å, or 2.3 with Cl. A metal's count of O leaves out an added O₂. Its bond to O is broken or made if it passes that length by 0.15 Å on both sides. Coordinates are in Å from the middle of the defect's anions, or from the O that has most of a lone hole, as are a form's distances to the chosen site and to other forms. The film's change leaves out any atom that is added or taken out, with its bonds.", "film's_making": "The film is modelled by 8 cubic, periodic and stoichiometric cells of 168 atoms, with no surface and no hydrogen of their own. A learned potential cooled each from a melt, at 10 K/ps from 1,900 to 700 K, at no pressure. r²SCAN relaxed the cells to zero pressure, though a cube keeps a shear stress of about 1 GPa, and aged them: it put a vacancy (neutral, and +2) or a proton at each O, or a hydride beside each metal atom, relaxed, undid that and relaxed again, and kept any form that was over 0.04 eV lower with no O–O or metal–metal bond. A wider search can still find lower ones. A sputtered or ALD film isn't made so, and its structure may differ.", "known_errors": "At 30 sites of ten such defects in three compositions, r²SCAN's search was repeated with up to twice the starts and other random shakes. Of their 55 forms, 51 kept their energy within 0.05 eV. The other four differed by 0.3 to 0.5 eV (20 to 35% of r²SCAN's mean gap), two each way, so a search can miss a lower form. The two that fell were among the five traps beside F or Cl, so the level (+1/−1) may well be too high, there by 0.15 eV. In cells four times as large, relaxed again in r²SCAN at the lower cutoff and with no new search, 55 formation energies moved by 0.13 eV, and 39 levels by 0.12 (root mean squares; both about 9% of that gap). Those of charged added O, of two holes and of two trapped electrons moved by up to 0.5. At the same structures, 16 r²SCAN levels differed in VASP by 0.04 eV, and 47 formation energies by 0.08 (root mean squares; 3 and 6% of that gap). From each method's conduction edge, 27 two-electron levels of added O, and of N, F or Cl in an O's place, lay on average 0.60 eV higher in r²SCAN than in the RPA with G₀W₀'s edge, and 0.42 higher in HSE06 (20 and 14% of G₀W₀'s gap). DD-PBE0's and HISS's differed from the RPA's by 2 and 4% of it (root mean squares).", "lab_check": "No energy or level of this defect in an amorphous film was compared with a measurement, so those and their trends with composition are unchecked. In crystals, the enthalpies of making ZnF₂ and GaF₃ from their metals' oxides and F₂, with O₂ given off, were compared with measured ones, at 298 K and with r²SCAN's harmonic modes. HSE06's were 2.5% off (0.05 eV for each F; a root mean square), within our bar of 0.2 eV, r²SCAN's and DD-PBE0's 3%, and HISS's 6%. In crystalline In₂O₃ and ZnO, r²SCAN's search found no form that traps further electrons. That agrees with measured films of In₂O₃ and (Mg,Zn)O, in which F is a shallow donor, though most of their F gives no carrier. HSE06's gap of amorphous InGaZnO₄ is 21% under measured ones, and DD-PBE0's and HISS's are 8 to 9% over.", "cell": {"atoms": "In28 Ga28 Zn14 O98", "side_Å": 12.9, "film's_density_g/cm³": 5.88}, "site": "cell 2, site 91 (In3), an O that was chosen at random, apart from its cell's others", "that_O_in_the_perfect_film": {"its_metals_(and_how_many_O_each_has)": "In at 2.05 Å (4 O), In at 2.07 Å (5 O), In at 2.14 Å (7 O)", "Bader_charge_e": -1.25, "electron's_potential_energy_over_the_mean_at_O_eV": 0.06, "atoms_within_3.5_Å_of_it_xyz": "O 0.00 0.00 0.00; In -1.33 0.65 -1.42; In -0.30 -1.89 0.78; In 1.91 -0.14 -0.96; Zn 0.22 2.44 0.64; O 0.50 -0.98 -2.61; O -1.51 2.42 -0.29; O 2.05 2.04 -0.04; O 1.54 -2.52 -0.44; O 2.84 -0.33 0.93; O -0.01 -1.44 2.83; O -2.43 -2.16 0.96; O -2.93 -0.52 -1.74; O 0.05 2.31 2.60"}, "cell's_gap_eV": {"r²SCAN": 1.3, "HSE06": 2.39, "DD-PBE0": 3.36, "HISS": 3.34, "HSE06, relaxed": 2.47}, "calculated_static_permittivity_in_the_correction": 12.5, "charges": [{"charge": "+1", "starting_structures": "26", "it_is": "a fluoride ion", "its_anions": [{"atom": "F", "its_metals_(and_how_many_O_each_has)": "In at 2.14 Å (4 O), In at 2.23 Å (4 O), In at 2.40 Å (6 O)", "Bader_charge_e": -0.79}], "from_the_chosen_site_Å": 0.31, "film's_change": {"furthest_move": "Ga by 0.96 Å", "move_over_0.5_Å": "1 Ga, 1 Zn, 2 O and 1 In", "bonds_broken": "4 In–O, 1 Ga–O and 2 Zn–O", "bonds_made": "2 In–O, 1 Ga–O and 1 Zn–O"}, "atoms_within_3.5_Å_xyz": "F 0.00 0.00 0.00; In -0.10 -2.00 0.74; In -1.07 0.58 -1.88; In 2.06 -0.19 -1.22; Zn 0.34 2.47 0.44; O -1.22 2.30 -0.68; O 0.48 -0.78 -2.54; O 2.12 1.82 -0.27; O 1.48 -2.45 -0.61; O 2.95 -0.48 0.69; O 0.25 -1.50 2.72; O -2.20 -2.27 0.71; O -1.98 0.44 2.55; O 0.20 2.29 2.37; O -2.71 -0.57 -1.96", "its_own_atoms'_wavenumbers_cm⁻¹": [381, 279, 220], "formation_energy_eV": {"r²SCAN": -1.24, "HSE06": -1.13, "DD-PBE0": -0.76, "HISS": -0.94, "HSE06, relaxed": -1.09}, "of_which_the_images'_correction_in_r²SCAN_eV": 0.12, "to_add_for_a_free_energy_eV": {"against": "1 bar of F₂ and 0.2 bar of O₂"}}, {"charge": "−1", "starting_structures": "45, of which 31 shared their charge with a band, or had no bond to hold it", "it_is": "a fluoride ion, with two electrons trapped near it", "its_anions": [{"atom": "F", "its_metals_(and_how_many_O_each_has)": "In at 2.10 Å (4 O), In at 2.36 Å (3 O), Zn at 2.43 Å (4 O), In at 2.49 Å (6 O)", "Bader_charge_e": -0.79}], "trapped_electrons": {"of_the_highest_filled_level": "In with 3 O has 27% (and gains 0.70 e), In with 5 O has 12% (and gains 0.35 e)", "closest_of_those_metals": "In–In at 3.02 Å, against 3.36 in the perfect film"}, "from_the_chosen_site_Å": 0.38, "film's_change": {"furthest_move": "O by 3.22 Å", "move_over_0.5_Å": "6 O, 1 Ga, 1 Zn and 1 In", "bonds_broken": "4 In–O, 2 Ga–O and 2 Zn–O", "bonds_made": "3 In–O, 2 Ga–O and 3 Zn–O"}, "atoms_within_3.5_Å_xyz": "F 0.00 0.00 0.00; In -0.11 -1.99 0.68; In -1.37 0.38 -1.88; Zn 0.35 2.37 0.41; In 2.13 -0.18 -1.28; O 0.44 -0.86 -2.46; O -1.16 2.27 -0.75; O 2.18 1.85 -0.23; O 2.90 -0.50 0.67; O 1.49 -2.61 -0.58; O 0.19 -1.53 2.67; O -2.25 -2.25 0.64; O 0.25 2.22 2.37; O -2.07 0.46 2.61", "its_own_atoms'_wavenumbers_cm⁻¹": [388, 252, 186], "trapped_electrons'_Kohn–Sham_level_from_the_conduction_edge_eV": {"r²SCAN": -0.58, "HSE06": -1.19, "DD-PBE0": -2.05, "HISS": -1.72, "HSE06, relaxed": -1.26}, "formation_energy_eV": {"r²SCAN": 0.87, "HSE06": 0.68, "DD-PBE0": 0.29, "HISS": 0.47, "HSE06, relaxed": 0.63}, "of_which_the_images'_correction_in_r²SCAN_eV": 0.07, "to_add_for_a_free_energy_eV": {"against": "1 bar of F₂ and 0.2 bar of O₂"}}], "between_the_charges'_forms_in_r²SCAN_Å": {"+1 and −1": 0.1}, "levels_from_the_conduction_edge_eV": {"(+1/−1)": {"r²SCAN": 1.05, "HSE06": 0.91, "DD-PBE0": 0.52, "HISS": 0.71, "HSE06, relaxed": 0.86}}, "stablest_of_these_charges_at_the_conduction_edge,_before_any_hop": {"r²SCAN": "+1", "HSE06": "+1", "DD-PBE0": "+1", "HISS": "+1", "HSE06, relaxed": "+1"}, "those_methods_agree_on_it": true, "repeats": [{"method": "Exact exchange with RPA correlation in our DFT code, on r²SCAN's orbitals, with a screening cutoff of 200 eV and at the same k-point and structures. The program warns of so coarse a mesh, but in one InGaZnO₄ cell a 2×2×2 one moved a level and two barriers of vacancies or H by under 0.01 eV (about 1% of a barrier). The gap and the edge are G₀W₀'s, on r²SCAN, with a 2×2×2 mesh and a screening cutoff of 100 eV, and the images' correction is r²SCAN's.", "cell's_gap_eV": 2.73, "level_(+1/−1)_from_the_conduction_edge_eV": 0.52}], "notes": ["At charge +1, this is the form into which it settled while its hops were searched, 0.05 eV under the first search's lowest in r²SCAN. ", "At charge −1, the film doesn't go back once the defect is undone, but in r²SCAN stays 1.28 eV over where it began.", "In r²SCAN, HSE06, DD-PBE0, HISS and relaxed HSE06 it's a shallow donor here, unless the ion can leave its site behind, and this form at −1 is at most metastable."], "note_on_the_runs": "A run of rough relaxations has up to four, with the time of all and the steps of the longest.", "run_times": ["rough r²SCAN relaxations of a search, in our DFT code, 37 runs (168 atoms): 83 to 3,261 s each on 4 vCPUs (AMD EPYC, AMD EPYC 9755, Intel Xeon).", "relaxations with a learned potential, and not DFT (168 atoms): 8 s on one shared H100.", "r²SCAN relaxation and single point, in our DFT code, 7 runs (168 atoms): 152 to 814 s each on 8 vCPUs (AMD EPYC, Intel Xeon).", "single points in HSE06, DD-PBE0, HISS, with the search for lower states, in our DFT code, 3 runs (168 atoms): 41 to 43 s each on one H100.", "HSE06 relaxation and single point, in our DFT code, 3 runs (168 atoms): 26 to 31 s each on one H100.", "r²SCAN force constants by finite differences, in our DFT code, 4 runs (168 atoms): 169 to 411 s each on 8 vCPUs (AMD EPYC, AMD EPYC 9755, Intel Xeon).", "the molecule F₂ in each method, with its modes, in our DFT code (2 atoms): 147 s on 8 vCPUs (AMD EPYC).", "the molecule O₂ in each method, in our DFT code (2 atoms): 53 s on one H100.", "single point with r²SCAN, then GW, in our DFT code (168 atoms): 44 s on one H100.", "single point with r²SCAN, then the RPA, in our DFT code, 3 runs (168 atoms): 96 to 106 s each on one H100.", "rough r²SCAN relaxations of a search, in our DFT code (168 atoms): 40 s on 8 vCPUs (AMD EPYC).", "single points in HSE06, DD-PBE0, HISS, with the search for lower states, in our DFT code (168 atoms): 48 s on one H200.", "HSE06 relaxation and single point, in our DFT code (168 atoms): 29 s on one H200.", "single points in r²SCAN, HSE06, DD-PBE0, HISS, with the search for lower states, in our DFT code (168 atoms): 144 s on one H200.", "single points in HSE06, with the search for lower states, in our DFT code (168 atoms): 38 s on one H200."]}